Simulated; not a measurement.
{"formula": "K3Na4Si3(BF4)F18", "space_group": "Imm2", "property": "phonon spectrum", "method": {"name": "harmonic phonons by finite displacements in r²SCAN", "program": "Our DFT code for the forces and phonopy 4.13 for the interpolation, with our own scripts for the force constants and sums", "known_error": "In our tests of r²SCAN, 11 of 136 crystals with a measured structure had an imaginary mode, and in 7 crystals whose lowest mode was at 20i to 73i cm⁻¹, VASP's lay within 9 cm⁻¹ of it."}, "notes": ["The force constants are from frozen waves at 5 distinct wavevectors, on a superlattice that is at least 11 Å across.", "The LO–TO splitting is from Born charges and ε∞ found by perturbation theory in our DFT code with r²SCAN.", "The optical frequencies at Γ are without the shift of the longitudinal modes.", "The zone's boundary is listed only where a wave doubles the cell.", "The dispersion's lines are in the reciprocal axes of the conventional cell, and run from Γ up to the wave that doubles the primitive cell. A point with * is interpolated, which is least sure for the lowest branches, and can make a real mode imaginary. At ζ = 0 the longitudinal modes have their shift for that direction. Only the lowest and the highest modes are listed, and … stands for the rest.", "A negative frequency is an imaginary one.", "Wavevectors q are in the reciprocal axes of the conventional cell. After ≡ comes the shortest equivalent one.", "The remaining notes are on the crystal's structure and ground state.", "The gap of a halide in r²SCAN is typically 25 to 35% too narrow, by our tests."], "caution": "Some of these results are doubtful; see the notes after them.", "values": {"has_imaginary_modes": true, "most_imaginary_frequency_cm-1": -27, "most_imaginary_at": "Γ", "highest_frequency_cm-1": 1124, "optical_frequencies_at_gamma_cm-1": [-27, -8, 26, 44, 44, 61, 63, 65, 69, 72, 72, 79, 80, 83, 92, 93, 99, 102, 106, 110, 111, 114, 117, 123, 131, 136, 138, 140, 151, 154, 161, 166, 171, 173, 201, 204, 208, 218, 223, 242, 242, 248, 253, 255, 258, 265, 270, 278, 280, 288, 291, 353, 364, 392, 392, 393, 396, 398, 400, 401, 409, 409, 466, 470, 472, 476, 477, 482, 485, 491, 491, 491, 496, 496, 502, 505, 508, 519, 519, 544, 659, 660, 665, 708, 719, 726, 728, 728, 742, 765, 777, 783, 791, 1041, 1078, 1105], "highest_longitudinal_frequency_at_gamma_cm-1": 1124, "frequencies_at_zone_boundary_cm-1": {"q = (0, 1/2, 1/2)": [-21, -8, 28, 36, 43, 43, 48, 50, 52, 58, 67, 68, 73, 74, 77, 81, 83, 84, 92, 94, 100, 104, 105, 110, 114, 120, 126, 131, 131, 140, 145, 149, 155, 163, 170, 173, 180, 200, 209, 217, 222, 226, 239, 245, 251, 255, 256, 257, 265, 275, 277, 280, 289, 291, 353, 364, 390, 394, 395, 395, 397, 399, 400, 409, 410, 468, 471, 474, 474, 477, 481, 488, 489, 491, 493, 496, 499, 501, 503, 513, 519, 519, 544, 660, 660, 665, 706, 724, 727, 729, 740, 748, 778, 781, 793, 818, 1041, 1090, 1112], "q = (0, 0, 1) ≡ (0, 1, 0)": [-16, 6, 30, 32, 38, 46, 52, 53, 55, 67, 70, 75, 77, 77, 79, 81, 81, 83, 89, 89, 94, 99, 100, 113, 117, 122, 129, 130, 131, 139, 141, 148, 153, 162, 167, 173, 181, 203, 208, 218, 220, 230, 238, 250, 251, 253, 254, 260, 266, 274, 279, 279, 290, 292, 353, 364, 390, 391, 397, 397, 398, 398, 399, 409, 409, 470, 471, 472, 476, 477, 480, 486, 487, 490, 493, 495, 500, 502, 502, 517, 519, 521, 544, 659, 660, 665, 705, 725, 726, 732, 742, 768, 774, 778, 784, 809, 1041, 1079, 1124], "q = (1/2, 0, 1/2)": [29, 39, 44, 52, 54, 58, 64, 66, 67, 68, 76, 79, 80, 83, 84, 88, 93, 93, 99, 102, 105, 108, 110, 110, 117, 119, 124, 130, 135, 135, 141, 143, 153, 159, 171, 177, 180, 201, 204, 206, 217, 227, 240, 240, 248, 257, 261, 262, 262, 270, 271, 284, 292, 293, 351, 365, 384, 390, 392, 397, 398, 399, 403, 406, 407, 468, 469, 471, 481, 482, 486, 487, 491, 491, 491, 496, 499, 508, 511, 518, 521, 522, 543, 658, 659, 664, 716, 725, 732, 733, 735, 745, 769, 779, 783, 798, 1067, 1079, 1099], "q = (1/2, 1/2, 0)": [30, 43, 46, 49, 58, 58, 66, 67, 67, 72, 76, 77, 81, 83, 84, 89, 92, 92, 97, 100, 101, 108, 110, 116, 116, 120, 121, 128, 132, 138, 139, 145, 151, 159, 172, 179, 182, 201, 204, 210, 212, 226, 239, 242, 246, 257, 261, 262, 263, 271, 272, 282, 292, 294, 351, 366, 384, 390, 392, 396, 398, 399, 401, 406, 407, 468, 470, 471, 476, 477, 488, 490, 491, 492, 493, 496, 501, 510, 512, 518, 521, 524, 543, 659, 659, 664, 715, 727, 727, 738, 746, 761, 763, 779, 779, 782, 1065, 1079, 1099]}, "dispersion_cm-1": {"(ζ, 0, 0)": {"ζ = 0": [-27, 0, 0, 0, 10, 26, 44, 44, 61, 63, 67, 69, 72, 72, 80, 83, 83, "…", 789, 791, 1065, 1078, 1105], "ζ = 1/2*": [29, 43, 46, 53, 55, 60, 64, 66, 68, 72, 74, 78, 79, 85, 86, "…", 779, 786, 1064, 1080, 1099], "ζ = 1": [-16, 6, 30, 32, 38, 46, 52, 53, 55, 67, 70, 75, 77, 77, 79, "…", 784, 809, 1041, 1079, 1123]}, "(0, ζ, 0)": {"ζ = 0": [-27, -8, 0, 0, 0, 26, 44, 44, 61, 63, 65, 71, 72, 72, 79, 80, 84, "…", 791, 810, 1041, 1078, 1124], "ζ = 1/2*": [-23, -6, 23, 24, 34, 42, 44, 47, 53, 63, 68, 70, 72, 78, 79, "…", 790, 809, 1041, 1078, 1124], "ζ = 1": [-16, 6, 30, 32, 38, 46, 52, 53, 55, 67, 70, 75, 77, 77, 79, "…", 784, 809, 1041, 1079, 1123]}, "(0, 0, ζ)": {"ζ = 0": [-27, -8, 0, 0, 0, 26, 44, 44, 63, 64, 65, 69, 72, 73, 79, 80, 83, "…", 791, 825, 1041, 1097, 1105], "ζ = 1/2*": [-20, -10, 34, 35, 39, 45, 48, 49, 53, 61, 64, 65, 68, 77, 80, "…", 793, 818, 1041, 1092, 1110], "ζ = 1": [-16, 6, 30, 32, 38, 46, 52, 53, 55, 67, 70, 75, 77, 77, 79, "…", 784, 809, 1041, 1079, 1123]}}, "density_of_states": {"bin_width_cm-1": 100, "percent_of_modes": [20, 17, 17, 8, 15, 6, 3, 10, 0, 0, 2, 1], "percent_imaginary": 0.4}, "mean_frequency_cm-1": null, "zero_point_energy_meV_per_atom": null, "vibrational_entropy_J_per_K_mol_atoms": null, "isochoric_heat_capacity_J_per_K_mol_atoms": null}, "structure": {"cell": {"a": 5.515, "b": 17.056, "c": 9.086}, "sites": [["K", "2a", 0, 0, 0], ["K", "4d", 0, 0.3739, 0.161], ["Na", "4d", 0, 0.1423, 0.3403], ["Na", "4d", 0, 0.33, 0.5934], ["Si", "2b", 0, 0.5, 0.7377], ["Si", "4d", 0, 0.2133, 0.9262], ["B", "2a", 0, 0, 0.6304], ["F", "2b", 0, 0.5, 0.5505], ["F", "2b", 0, 0.5, 0.9209], ["F", "4c", 0.2077, 0, 0.7201], ["F", "4d", 0, 0.0678, 0.5442], ["F", "4d", 0, 0.2026, 0.1137], ["F", "4d", 0, 0.2252, 0.743], ["F", "8e", 0.2164, 0.4289, 0.7318], ["F", "8e", 0.2181, 0.2827, 0.9456], ["F", "8e", 0.2181, 0.1436, 0.9137]], "relaxed_in": "r²SCAN", "starting_structure": "a measured one from the Crystallography Open Database"}, "ground_state": {"method": "r²SCAN", "program": "our DFT code", "energy_above_hull_meV_per_atom": 0, "magnetic_order": "none"}, "notes_on_the_results": {"notes": ["There are imaginary modes at 3 of the 5 wavevectors that were calculated. The lowest calculated mode is 27i cm⁻¹ at Γ. It has 89% of its kinetic energy on F. F moves furthest. So the crystal would distort at 0 K, unless zero-point motion prevents it. Heat can make such a structure stable, which harmonic phonons can't show.", "The sums over the modes don't count as values, since they need every mode to be real. With every imaginary mode, which is 0.4% of all, taken as a real one of the same size, the sums over the zone give a mean frequency of 342 cm⁻¹, a zero-point energy of 63.6 meV per atom, and at 298 K an entropy of 24.8 and a heat capacity of 19.3 J/(K·mol of atoms). The lowest gap in the spectrum runs from 192 to 199 cm⁻¹."]}, "run_times": {"this_property": ["Our DFT code, r²SCAN single point, 253 runs: from 15 s (33 atoms, 4×4×4 k-mesh) to 49 s (66 atoms, 32 k-points) on 16 vCPUs (AMD EPYC), summing to 2.2 h.", "Our DFT code, r²SCAN DFPT permittivity and Born charges with their ground state (33 atoms, 24 k-points, further k-points of its own for the field's response): 21 s on 16 vCPUs (AMD EPYC).", "phonopy, phonon spectrum and thermal properties from given force constants (33 atoms): 16 s on 4 vCPUs (AMD EPYC).", "phonopy, phonon density of states from given force constants (33 atoms): 7 s on 4 vCPUs (AMD EPYC).", "phonopy, phonon dispersion from given force constants (33 atoms): 2 s on 4 vCPUs (AMD EPYC).", "Together these used 35 vCPU-hours."]}}